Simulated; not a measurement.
{"film": "amorphous In–Ga–Zn oxide (In:Ga:Zn = 5:1:6)", "defect": "an oxygen vacancy", "series": "Oxygen vacancies in amorphous In–Ga–Zn oxide (In:Ga:Zn = 5:1:6), from site to site", "method": "Plane-wave PAW DFT in our DFT code, at the one k-point (¼, ¼, ¼) and at the film's own fixed lattice. r²SCAN found the structures, with the middle of a smooth cutoff at 330 eV in the searches and then at 540 eV. HSE06, DD-PBE0 and HISS are single points at those structures, at 510 eV. DD-PBE0 has 1/ε∞ = 0.256 of exact exchange, by the film's calculated ε∞, and HISS is a double range-separated hybrid. An even number of electrons was relaxed without spin, and then tested for a lower magnetic state in r²SCAN, but in the hybrids only at saddles with a narrow gap. \"HSE06, relaxed\" is no single point, but has each structure converged again in HSE06. At each charge DFT relaxed starting structures about the site, and for a full shell that stayed there a learned potential proposed more. The lowest form at the site was taken, which needn't be the lowest in the cell. Where hops were searched, it then settled, step by step, into any lower minimum that it reaches with its electrons kept, either over less than 0.2 eV or, if that minimum is no hop away, by a way no higher than its lowest hop. Values are for the settled form unless they say otherwise. A vacancy lies at that O site of the perfect film which is left over when all O are matched to those by the least movement, so it can move while trapped electrons stay on some of the same metals. An ionised one often settles at another site, and its main level then includes that move. Annealing, which wasn't done, would let an ionised one find lower sites and the glass close up further about it, and so raise its levels. A formation energy has the Fermi level at the conduction edge, counts O from ½O₂ and H from ½H₂ at rest, and has Kumagai and Oba's correction for a charge's images. A level (q/q′) is the Fermi level at which those charges tie. Levels are counted from the same method's conduction edge in the perfect cell, with its atoms at rest, so a negative one is in the gap and a positive one in the band. That edge is at Γ, from a 2×2×2 mesh. Electrons that spread over more than a quarter of the atoms are the band's, and give no value. Atoms' shares and charges, lengths and harmonic wavenumbers are r²SCAN's. A free energy adds the ideal gas and three modes for each atom that comes or goes, and no other change in the film's vibrations or edges. To see whether the glass itself had relaxed, each full shell's form was undone, with any missing O put back in the best of up to 25 holes. A form one hop away wasn't, and may include such a gain. It's the end of one of the lowest few hops, and others may end lower. In, Ga and Zn count as bonded to O within 2.65, 2.35 and 2.5 Å, and to H within 2.45, 2.2 and 2.25. A bond to O is broken or made if it passes that by 0.15 Å on both sides. Coordinates are in Å from the O, the vacant site, the H or the middle of two H.", "film's_making": "The film is modelled by 7 cubic, periodic and stoichiometric cells of 162 atoms, with no surface and no hydrogen of their own. A learned potential cooled each from a melt, at 10 K/ps from 1,900 to 700 K, at no pressure. 1 more of this film's cells was dropped for beginning to crystallise. r²SCAN relaxed the cells to zero pressure, though a cube keeps a shear stress of about 1 GPa, and aged them: it put a vacancy (neutral, and +2) or a proton at each O, or a hydride beside each metal atom, relaxed, undid that and relaxed again, and kept any form that was over 0.04 eV lower with no O–O or metal–metal bond. A wider search can still find lower ones. A sputtered or ALD film isn't made so, and its structure may differ.", "known_errors": "At 34 sites r²SCAN's search was repeated with twice the effort and another seed. Of their 60 forms, 49 kept their energy within 0.05 eV. Seven came out lower, by up to 0.4 eV (about 30% of r²SCAN's gap), and four higher, by up to 0.75. Forms in five compositions were relaxed again in cells eight times as large, in r²SCAN at the lower cutoff and with no new search. Some bare vacancies then gave their electrons to the band, and fell by 0.4 to 1.5 eV (30% of r²SCAN's gap or more), so the small cell can hold forms that a film wouldn't. They were all three neutral ones whose filled level lay within 0.3 eV of the conduction edge, three of 13 from there to 0.7, and seven of nine at +1 within 0.6, but none of 13 deeper forms. With electrons kept at the defect, 39 levels moved by 0.05 eV (root mean square; 4% of that gap), and 81 formation energies by 0.06, but 20 others, in which more than five atoms move over 0.5 Å, by 0.18 (15%). At the same structures, 16 r²SCAN levels differed in VASP by 0.04 eV, and 40 formation energies by 0.07 (root mean squares; 3 and 5% of the gap). From each method's conduction edge, 29 levels lay on average 0.57 eV higher in r²SCAN than in the RPA with G₀W₀'s edge, and 0.40 higher in HSE06 (19 and 14% of G₀W₀'s gap). DD-PBE0's and HISS's differed from the RPA's by 2 and 5% of it (root mean squares), though their gaps are 17% wider. Where the ionised vacancy barely stays at its site, how far it settles depends on the search. ", "lab_check": "We found no measured thermodynamic level or formation energy of this defect in an amorphous film, so those and their trends with composition are unchecked. In crystalline ZnO, each method makes the vacancy deep, with no stable +1 charge, as is observed. Its filled level's depth there was 32% (1.0 eV) less than its absorption peak's energy in HSE06, which misses our bar of 0.8 eV, and 9 to 11% less in DD-PBE0 and HISS. With no bar set, 53 neutral vacancies' filled levels in amorphous InGaZnO₄ were compared with the mean optical depths of states in two sorts of transistor, which were put down to vacancies only by comparison with DFT. On average HSE06's were 17 and 31% too shallow, DD-PBE0's 36 and 13% too deep, and HISS's within 15%. HSE06's gap of amorphous InGaZnO₄ is 21% under measured ones, and DD-PBE0's and HISS's are 8 to 9% over.", "cell": {"atoms": "In30 Ga6 Zn36 O90", "side_Å": 12.75, "film's_density_g/cm³": 6.14}, "site": "cell 6, site 130 (InZn2), an O that was chosen at random, apart from its cell's others", "that_O_in_the_perfect_film": {"its_metals_(and_how_many_O_each_has)": "Zn at 1.90 Å (4 O), Zn at 1.93 Å (4 O), In at 2.09 Å (5 O)", "Bader_charge_e": -1.28, "electron's_potential_energy_over_the_mean_at_O_eV": 0.24, "atoms_within_3.5_Å_xyz": "O 0.00 0.00 0.00; Zn 0.08 1.88 0.27; Zn -1.73 -0.62 -0.58; In 1.47 -1.06 -1.03; Zn 0.47 -1.85 1.87; O -1.67 -2.16 0.87; O -1.19 -1.87 -1.92; O 1.15 -2.75 0.21; Zn -2.04 -0.71 2.17; O 1.00 2.12 2.02; O 1.53 2.61 -0.86; O -2.23 1.27 2.11; O -0.43 -0.68 3.23; O 1.68 -0.15 -2.90; O -1.40 3.10 -0.25; O 3.37 -0.69 -0.18; O -3.44 0.17 -0.29"}, "cell's_gap_eV": {"r²SCAN": 1.11, "HSE06": 2.22, "DD-PBE0": 2.97, "HISS": 3.1, "HSE06, relaxed": 2.29}, "calculated_static_permittivity_in_the_correction": 13.6, "charges": [{"charge": "+2", "starting_structures": "29, of which 4 went to another place or bonding", "film's_change": {"furthest_move": "Zn by 0.89 Å", "move_over_0.5_Å": "5 Zn and 3 O", "bonds_broken": "3 Zn–O", "bonds_made": "3 In–O and 3 Zn–O"}, "atoms_within_3.5_Å_xyz": "In 1.43 -1.27 -1.16; O -0.74 -1.57 -1.80; Zn 0.14 2.60 0.65; O -1.81 -1.99 0.67; Zn -2.37 -0.95 -1.10; Zn 0.47 -1.87 2.02; O 0.89 1.69 2.08; O 1.01 -2.63 0.34; Zn -2.06 -0.64 2.03; O 3.01 -0.29 -0.17; O 1.53 2.67 -0.77; O -2.26 1.30 2.14; O -0.55 -0.76 3.25; Zn 2.30 1.40 -2.08; O 1.74 -0.23 -2.92", "formation_energy_eV": {"r²SCAN": 2.63, "HSE06": 2.79, "DD-PBE0": 3.46, "HISS": 3.8, "HSE06, relaxed": 2.9}, "of_which_the_images'_correction_in_r²SCAN_eV": 0.32, "a_lower_form_one_hop_away": {"hop": "the vacancy moves", "barrier_in_r²SCAN_eV": 0.48, "formation_energy_eV": {"r²SCAN": 2.26, "HSE06": 2.32, "DD-PBE0": 2.99, "HISS": 3.3}}}, {"charge": "+1", "starting_structures": "4, of which 3 gave electrons to the conduction band", "trapped_electrons": {"of_the_highest_filled_level": "Zn with 3 O has 19% (and gains 0.28 e), Zn with 3 O has 18% (and gains 0.24 e), In with 4 O has 5% (and gains 0.10 e)", "closest_of_those_metals": "Zn–Zn at 3.08 Å, against 3.20 in the perfect film"}, "film's_change": {"furthest_move": "O by 0.53 Å", "move_over_0.5_Å": "2 O", "bonds_made": "2 In–O and 1 Zn–O"}, "trapped_electrons'_Kohn–Sham_level_eV": {"r²SCAN": -0.33, "HSE06": -0.8, "DD-PBE0": -1.48, "HISS": -1.29, "HSE06, relaxed": -0.88}, "formation_energy_eV": {"r²SCAN": 3.64, "HSE06": 3.61, "DD-PBE0": 3.97, "HISS": 4.35, "HSE06, relaxed": 3.65}, "of_which_the_images'_correction_in_r²SCAN_eV": 0.1}, {"charge": "0", "starting_structures": "38, of which 8 gave electrons to the conduction band", "trapped_electrons": {"of_the_highest_filled_level": "In with 3 O has 22% (and gains 0.80 e), Zn with 3 O has 17% (and gains 0.37 e)", "closest_of_those_metals": "In–Zn at 2.60 Å, against 3.50 in the perfect film"}, "film's_change": {"furthest_move": "Zn by 1.32 Å", "move_over_0.5_Å": "3 Zn, 1 In and 2 O", "bonds_broken": "2 In–O and 2 Zn–O", "bonds_made": "3 In–O and 3 Zn–O"}, "atoms_within_3.5_Å_xyz": "In 0.46 -0.57 -1.04; Zn 0.15 1.73 0.15; O 1.07 -2.40 0.02; Zn 0.62 -1.85 1.87; O -1.09 -1.69 -1.97; Zn -2.06 -0.64 1.83; O -1.89 -2.12 0.60; O 0.98 2.03 1.92; O -0.48 -0.68 2.99; O 1.60 2.64 -0.84; Zn -2.76 -1.15 -1.25; O 1.64 -0.22 -2.81; Zn -2.70 1.93 0.41; O -2.24 1.32 2.14; O -1.31 3.11 -0.29; O -3.45 0.18 -0.15", "trapped_electrons'_Kohn–Sham_level_eV": {"r²SCAN": -0.84, "HSE06": -1.5, "DD-PBE0": -2.21, "HISS": -2.09, "HSE06, relaxed": -1.52}, "formation_energy_eV": {"r²SCAN": 3.31, "HSE06": 3.12, "DD-PBE0": 3.14, "HISS": 3.52, "HSE06, relaxed": 3.13}, "a_lower_form_one_hop_away": {"hop": "the vacancy moves", "barrier_in_r²SCAN_eV": 1.59, "formation_energy_eV": {"r²SCAN": 3.01, "HSE06": 2.78, "DD-PBE0": 2.81, "HISS": 3.26, "HSE06, relaxed": 2.74}}}], "level_(+2/0)_from_the_conduction_edge_eV": {"r²SCAN": 0.34, "HSE06": 0.16, "DD-PBE0": -0.16, "HISS": -0.14, "HSE06, relaxed": 0.11}, "that_level_with_the_lower_forms_one_hop_away_eV": {"r²SCAN": 0.38, "HSE06": 0.23, "DD-PBE0": -0.09, "HISS": -0.02}, "stable_charge_at_the_conduction_edge,_before_any_hop": {"r²SCAN": "+2", "HSE06": "+2", "DD-PBE0": "0", "HISS": "0", "HSE06, relaxed": "+2"}, "those_methods_agree_on_it": false, "levels_with_every_charge_at_the_chosen_site_eV": {"(+2/+1)": {"r²SCAN": 1.01, "HSE06": 0.81, "DD-PBE0": 0.5, "HISS": 0.55, "HSE06, relaxed": 0.74}, "(+1/0)": {"r²SCAN": -0.34, "HSE06": -0.49, "DD-PBE0": -0.83, "HISS": -0.83, "HSE06, relaxed": -0.52}}, "correlation_energy_U_there,_the_second_electron's_level_less_the_first's_eV": {"r²SCAN": -1.35, "HSE06": -1.3, "DD-PBE0": -1.33, "HISS": -1.39, "HSE06, relaxed": -1.26}, "repeats": [{"method": "r²SCAN in VASP 6.6.1, with its usual PAW potentials (In_d, Ga_d, Zn, O and H), at 600 eV and at the same k-point and structures. Where a filled level lies within 0.5 eV of the conduction edge, the lower of a singlet and a triplet is taken. A charged cell's PBEsol start warns of BRMIX, as it begins from neutral atoms. The gases, the alignment, the gap and the edge are VASP's own, the last two from a run at Γ alone.", "cell's_gap_eV": 1.09, "formation_energy_by_charge_eV": {"+2": 2.73, "0": 3.33}, "level_(+2/0)_from_the_conduction_edge_eV": 0.3}], "notes": ["At charge +2, the film doesn't go back once the defect is undone, but in r²SCAN stays 0.14 eV over where it began.", "At charge +1, in r²SCAN, the highest filled level lies over the conduction edge or within 0.6 eV of it, so in a larger cell the band may take its electrons.", "At charge 0, the film doesn't go back once the defect is undone, but in r²SCAN stays 0.14 eV over where it began."], "note_on_the_runs": "A run of rough relaxations has up to four, with the time of all and the steps of the longest.", "run_times": ["rough r²SCAN relaxations of a search, in our DFT code, 36 runs (161 to 162 atoms): 48 to 777 s each on 8 vCPUs (AMD EPYC, Intel Xeon).", "relaxations with a learned potential, and not DFT, 2 runs (161 atoms): 6 s each on one shared H100.", "r²SCAN relaxation and single point, in our DFT code, 6 runs (161 to 162 atoms): 192 to 936 s each on 8 vCPUs (AMD EPYC, Intel Xeon).", "single points in HSE06, DD-PBE0, HISS, with the search for lower states, in our DFT code, 3 runs (161 to 162 atoms): 35 to 60 s each on one H200.", "HSE06 relaxation and single point, in our DFT code, 3 runs (161 to 162 atoms): 20 to 32 s each on one H200.", "rough r²SCAN relaxations of a search, in our DFT code (161 atoms): 261 s on 4 vCPUs (AMD EPYC).", "single points in HSE06, DD-PBE0, HISS, with the search for lower states, in our DFT code (161 atoms): 95 s on one H100.", "HSE06 relaxation and single point, in our DFT code (161 atoms): 55 s on one H100.", "the molecule O₂ in each method, in our DFT code (2 atoms): 66 s on one H200.", "r²SCAN force constants by finite differences, in our DFT code (162 atoms): 194 s on 8 vCPUs (AMD EPYC).", "single points in r²SCAN, HSE06, DD-PBE0, HISS, with the search for lower states, in our DFT code (162 atoms): 116 s on one H200.", "single points in HSE06, with the search for lower states, in our DFT code (162 atoms): 39 s on one H200."]}